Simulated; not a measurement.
{"formula": "SrCa2Te3", "space_group": "Immm", "property": "point defect", "of": {"defect": "La on Sr's site"}, "method": {"name": "HSE06 supercell at one k-point, with the atoms held where r²SCAN+rVV10 left them after a search in PBEsol, and corrected for its size", "program": "VASP 6.6.1, with our DFT code for the band gap and the permittivities, and pydefect 0.10.1 for the correction"}, "notes": ["Charges from +1 to −3 were calculated, in a supercell of 48 atoms whose images lie 11.2 Å apart. There, at one mean-value k-point, away from Γ, VASP relaxed 19 defect structures with PBEsol, and then, with r²SCAN+rVV10, the best at each charge that the defect held. A relaxation stops, often at its first step in the second functional, once it is predicted to gain under 4 meV more in the first or 8 meV in the second, and that gain is counted. One that runs out of steps may have up to 50 meV left. The size correction (after Kumagai and Oba) uses a static permittivity of 11.0 to 11.6 by axis.", "Only the nearest neighbours are listed, so longer bonds may be left out.", "The remaining notes are on the crystal's structure and ground state.", "The gap in r²SCAN+rVV10 is typically 20 to 30% too narrow, by our tests.", "With spin–orbit coupling a gap in r²SCAN+rVV10 is usually too narrow, so it needn't be nearer the real one than the gap without."], "caution": "Some of these results are doubtful; see the notes after them.", "structure": {"cell": {"a": 4.561, "b": 6.472, "c": 13.688}, "sites": [["Sr", "2a", 0, 0, 0], ["Ca", "4i", 0, 0, 0.3345], ["Te", "2d", 0.5, 0, 0.5], ["Te", "4j", 0.5, 0, 0.1738]], "relaxed_in": "r²SCAN+rVV10", "starting_structure": "a calculated one from the Alexandria database"}, "values": {"host_band_gap_eV": 2.33, "stable_charges": null, "transition_levels": [{"charges": "+1/0", "above_valence_band_eV": null, "below_conduction_band_eV": null}]}, "ground_state": {"method": "r²SCAN+rVV10", "program": "our DFT code", "energy_above_hull_meV_per_atom": 11, "magnetic_order": "none"}, "notes_on_the_results": {"notes": ["VASP then ran HSE06 on three of the defect's structures and on the perfect cell, with the atoms held. Those are the states that were stable in r²SCAN or might become so, with any other spin that lay lowest in PBEsol but that neither of the two could hold, and the hybrid hasn't tested any other charge. The valence-band top is the perfect cell's highest level, moved by r²SCAN's step from its k-point to the true top, and the gap of 2.3 eV is HSE06's by our DFT code. These values leave out spin–orbit coupling, which narrows the ground state's gap by 0.27 eV.", "The study in r²SCAN has these doubts. At a charge of 0 the electron settles on La, whose empty 4f levels r²SCAN puts too low, so that charge's energy and levels aren't settled. The hybrid ran only on its structures, so a level beside a charge of 0 isn't settled here either.", "A carrier is widely spread in the hybrid. In so small a cell its exchange with itself and the size correction then make its level too deep, so that isn't settled.", "As the Fermi level rises through the gap, the defect's charge seems to go from +1 to 0. (+1/0) isn't settled, and came out 2.17 eV above the valence-band top and 0.16 eV below the conduction-band bottom. No negative state was found to be stable in the gap (though the crossing (0/−1) lies only 0.10 eV inside the conduction band).", "Counting from the valence-band top, the study from r²SCAN+rVV10's energies, in the same gap, has (+1/0) at 2.24 eV. Not all of that study's levels are settled.", "At a charge of +1, it has 6 Te at 3.18 to 3.22 Å, where Sr had 6 Te at 3.24 to 3.30 Å. At a charge of 0, with one unpaired electron and 36% of the atoms' spin on one La, it has 6 Te at 3.19 to 3.23 Å, where Sr had 6 Te at 3.24 to 3.30 Å.", "At a charge of 0 a carrier has a wide orbital, which in so small a cell gains up to 0.08 eV too much by exchange with itself, so it may be bound that much less.", "Where La has a partly filled d or f shell, its levels are less sure, since its structures and spins come from semilocal functionals, and a hybrid too can misplace such a shell. At a charge of −1 the extra electrons spread widely from each of the search's usual starting structures that settled in PBEsol, whose conduction band lies too low. So four distorted starting structures were relaxed again at a k-point where that band lies 0.68 eV higher. None gave a settled structure with those electrons localised in the gap. A DX centre isn't ruled out."], "on_the_method": {"known_error": "Twenty donors' levels were 0.13 eV from measured ones on average, but the eight deeper than 0.1 eV were 0.3 off and the worst 1.2."}}, "run_times": {"this_property": ["Our DFT code, r²SCAN single point, 2 runs (6 atoms): 6 s (48 k-points) and 11 s (192 k-points) on 4 vCPUs (AMD EPYC).", "Our DFT code, r²SCAN single point with band energies, 3 runs (6 atoms, 48 k-points): from 11 s (bands at 18 k-points) to 15 s (bands at 38 k-points) on 4 vCPUs (AMD EPYC), summing to 39 s.", "Our DFT code, HSE06 single point with band energies (6 atoms, 48 k-points, bands at 2 k-points): 47 s on 16 vCPUs (Intel Xeon).", "Our DFT code, r²SCAN single point with band energies (6 atoms, 135 k-points, bands at 4 k-points): 7 s on 4 vCPUs (Intel Xeon).", "Our DFT code, r²SCAN DFPT Γ-point phonons, permittivity and Born charges with their ground state (6 atoms, 72 k-points, further k-points of its own for the field's response): 32 s on 16 vCPUs (Intel Xeon).", "pydefect, finite-size charge corrections, 22 runs: 1 to 3 s each on 4 vCPUs (AMD EPYC), summing to 51 s.", "Its runs, timed or not, include those on the perfect crystal, and the semilocal search for the defect's structures."]}}